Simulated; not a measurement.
{"formula": "CsRhF4", "space_group": "P-1", "property": "refractive index and optical absorption", "method": {"name": "r²SCAN by independent particles, moved to HSE06's gap, without excitons, local fields, phonons or spin–orbit coupling", "program": "dft", "known_error": "In our tests on 54 crystals with direct gaps over 1.2 eV, it missed the refractive index measured below the gap by 3% on average, while Abbe numbers were about a quarter too high, and absorption near the edge was often only half the measured."}, "notes": ["If this gap lies between the filled and the empty d levels of Rh, excitations within that shell can absorb light far below it.", "The onsets share the error of HSE06's gap. In our tests on 13 compounds of Ru, Rh or Os without moments, to which it gave under 2.3 eV, HSE06's gap was always wider than the measured one, by 0.35 eV on average.", "Coordinates of k are in the reciprocal axes of the conventional cell.", "The remaining notes are on the crystal's structure and ground state.", "In our tests on compounds of Rh, Ir, Pd, Pt or Au with oxygen or a halogen, the gap in r²SCAN was typically 30 to 50% narrower than HSE06's, which may itself be too wide."], "structure": {"cell": {"a": 5.209, "b": 6.531, "c": 7.451, "alpha": 110.97, "beta": 109.7, "gamma": 91.5}, "sites": [["Cs", "2i", 0.1053, 0.1803, 0.3634], ["Rh", "2i", 0.3055, 0.5939, 0.1083], ["F", "2i", 0.0503, 0.2921, 0.9745], ["F", "2i", 0.2725, 0.6374, 0.3704], ["F", "2i", 0.3514, 0.5409, 0.8334], ["F", "2i", 0.4707, 0.1145, 0.7662]], "relaxed_in": "r²SCAN", "starting_structure": "a guess, made by putting other elements into another crystal's structure, and relaxing or resizing it with learned potentials"}, "values": {"refractive_index_at_long_wavelengths": 1.59, "electronic_permittivity": 2.54, "refractive_index_at_589_nm": 1.61, "refractive_index_at_589_nm_by_polarisation": {"at 31° from b": 1.58, "at 50° from c": 1.62, "at 17° from a": 1.63}, "birefringence_at_long_wavelengths": 0.045, "birefringence_at_589_nm": 0.05, "abbe_number": 47, "onset_of_direct_absorption_at_1_per_μm_eV": 4.29, "onset_above_band_gap_eV": 0.17, "onset_of_direct_absorption_at_10_per_μm_eV": 5.28, "direct_absorption_at_589_nm_per_μm": 0, "efficiency_of_an_ideal_solar_cell_0.5_μm_thick_by_direct_absorption_percent": 0.0}, "ground_state": {"method": "r²SCAN", "program": "dft", "energy_above_hull_meV_per_atom": 0, "magnetic_order": "none"}, "notes_on_the_results": {"notes": ["Every transition is moved up by 1.91 eV, which makes the least direct gap 4.13 eV, as in HSE06. That is also its band gap.", "The transition across r²SCAN's least direct gap, at a point near k = (0.21, 0.41, −0.02), is forbidden or nearly so: its Kane energy 2|p|²/m is under 0.01 eV. No transition at that point up to 3.0 eV higher has a mean Kane energy of 1 eV.", "Some polarisation reaches 1 per μm at 4.14 eV, and at 4.74 eV all of them do, a spread of 0.60 eV. The first polarisation lies at 49° from c and the last at 35° from b, 86° apart. In between, the strongest absorption falls back to 1.3 per μm, at 4.28 eV.", "Up to 11 eV, the mean ε₂, smoothed by 0.1 eV, has 5 peaks, of which the lowest in energy and the most prominent are 0.47 at 4.7 eV, 0.83 at 7.4 eV, 7.0 at 8.7 eV and 1.5 at 10.0 eV."]}, "run_times": {"this_property": ["HSE06 single point with band energies (12 atoms, 45 k-points, bands at 10 k-points): 33 s on 16 vCPUs (Intel Xeon).", "r²SCAN single point with independent-particle optics (12 atoms, 96 k-points, 48-point k-mesh for the optics, 108 bands, k·p interpolation between the k-points): 1.9 min on 4 vCPUs (Intel Xeon).", "r²SCAN single point with independent-particle optics (12 atoms, 96 k-points, 1 k-point for the optics, 30 empty bands): 42 s on 4 vCPUs (Intel Xeon).", "Together these used 19 vCPU-minutes."]}}